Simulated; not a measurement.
{"formula": "K2ZrGe2O7", "space_group": "C2/c", "property": "point defect", "of": {"defect": "Ge on Zr's site"}, "method": {"name": "HSE06 supercell at one k-point, with the atoms held where r²SCAN left them after a search in PBEsol, and corrected for its size", "program": "VASP 6.6.1, with our DFT code for the band gap and the permittivities, and pydefect 0.10.1 for the correction", "known_error": "This sort of defect wasn't checked systematically, but donors' levels deeper than 0.1 eV were 0.3 eV from measured ones on average, and anion vacancies' 0.5 eV; it binds localised holes less deeply than our study in r²SCAN, by up to 2 eV in the widest gaps."}, "notes": ["Charges from +2 to −2 were calculated, in a supercell of 72 atoms whose images lie 9.7 Å apart. There, at one mean-value k-point, away from Γ, VASP relaxed 18 defect structures with PBEsol, and then, with r²SCAN, the best at each charge that the defect held. A relaxation stops, often at its first step in the second functional, once it is predicted to gain under 4 meV more in the first or 8 meV in the second, and that gain is counted. One that runs out of steps may have up to 50 meV left. The size correction (after Kumagai and Oba) uses a static permittivity of 10.4 to 13.9 by axis.", "An electron that might trap itself beside it wasn't sought. Only the nearest neighbours are listed, so longer bonds may be left out.", "The remaining notes are on the crystal's structure and ground state.", "The gap in r²SCAN is typically 20 to 30% too narrow, by our tests."], "caution": "Some of these results are doubtful; see the notes after them.", "values": {"host_band_gap_eV": 5.94, "stable_charges": null, "transition_levels": [{"charges": "+1/0", "above_valence_band_eV": 0.95, "below_conduction_band_eV": 4.99}, {"charges": "0/-2", "above_valence_band_eV": null, "below_conduction_band_eV": null}]}, "structure": {"cell": {"a": 9.992, "b": 5.56, "c": 12.964, "beta": 105.21}, "sites": [["K", "8f", 0.1502, 0.2088, 0.6795], ["Zr", "4c", 0.25, 0.25, 0], ["Ge", "8f", 0.0363, 0.2811, 0.3781], ["O", "4e", 0, 0.1391, 0.25], ["O", "8f", 0.1221, 0.4488, 0.8716], ["O", "8f", 0.1268, 0.3404, 0.1022], ["O", "8f", 0.1319, 0.0599, 0.4587]], "relaxed_in": "r²SCAN", "starting_structure": "a measured one from the Crystallography Open Database"}, "ground_state": {"method": "r²SCAN", "program": "our DFT code", "energy_above_hull_meV_per_atom": 0, "magnetic_order": "none"}, "notes_on_the_results": {"notes": ["VASP then ran HSE06 on four of the defect's structures and on the perfect cell, with the atoms held. Those are the states that were stable in r²SCAN or might become so, and the hybrid hasn't tested any other charge. The valence-band top is the perfect cell's highest level, moved by r²SCAN's step from its k-point to the true top, and the gap of 5.9 eV is HSE06's by our DFT code.", "The study in r²SCAN has these doubts. At a charge of −2, but for the move of the conduction-band bottom to HSE06's, electrons are bound hardly more deeply than in the perfect crystal, if at all, and may lie on the host. So that charge isn't counted. By this method a hole also traps itself in the perfect crystal, by 1.11 eV, so no more than the rest of its depth binds it to the defect. Whether a charge more negative than 0 is stable isn't known, since that turns on an energy that this method can't give. The hybrid ran only on its structures, so a level beside a charge of −2 isn't settled here either.", "As the Fermi level rises through the gap, the defect's charge seems to go from +1 to 0, then −2. (+1/0) lies 0.95 eV above the valence-band top and 4.99 eV below the conduction-band bottom. (0/−2) isn't settled, and came out 5.09 eV above the valence-band top and 0.85 eV below the conduction-band bottom. It takes more than one electron at once (negative U), and there the charge −1 lies 0.45 eV higher.", "Counting from the valence-band top, the study from r²SCAN's energies, in the same gap, has (+1/0) at 1.50 eV; (0/−2) at 5.10 eV. That study's energy at a charge of +1 isn't plain r²SCAN's, whose self-interaction tends to spread a carrier. The trapped hole's energy is taken from its orbital, as calculated in the same structure without that carrier. Not all of that study's levels are settled.", "At a charge of 0, it has 6 O at 1.92 to 1.95 Å, where Zr had 6 O at 2.08 to 2.12 Å. At a charge of +1, with one unpaired electron and 83% of the atoms' spin on one O, it has 5 O at 1.81 to 1.90 Å, where Zr had 6 O at 2.08 to 2.12 Å (of which 1 O is now 2.60 Å away), and lies 0.3 Å off the site. At a charge of −2, it has 6 O at 2.18 to 2.42 Å, where Zr had 6 O at 2.08 to 2.12 Å.", "At a charge of +1, HSE06 leaves a force of 0.7 eV/Å, net of any in the perfect cell, on an atom, so that state might gain up to some tenths of an eV by relaxing. With self-interaction taken out, the study in r²SCAN traps a hole 1.50 eV from the valence-band top, at a charge of +1. Methods can differ by half an eV or more on such a carrier, even on one structure.", "HSE06 often makes so wide a gap too narrow, by a few tenths of an eV or, in the widest, by over 2 eV, so levels may lie further from one edge or both than is given, and one just inside the true gap may be missed."]}, "run_times": {"this_property": ["Our DFT code, r²SCAN single point (24 atoms, 32 k-points): 12 s on 4 vCPUs (AMD EPYC).", "Our DFT code, HSE06 single point with band energies (24 atoms, 15 k-points, bands at 2 k-points): 73 s on 16 vCPUs (Intel Xeon).", "Our DFT code, r²SCAN single point with band energies (24 atoms, 54 k-points, bands at 4 k-points): 30 s on 4 vCPUs (Intel Xeon).", "Our DFT code, r²SCAN DFPT Γ-point phonons, permittivity and Born charges with their ground state (24 atoms, 32 k-points, further k-points of its own for the field's response): 41 s on 16 vCPUs (AMD EPYC).", "pydefect, finite-size charge corrections, 26 runs: 2 to 5 s each on 4 vCPUs, summing to 73 s.", "Its runs, timed or not, include those on the perfect crystal, and the semilocal search for the defect's structures."]}}